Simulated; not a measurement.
{"formula": "TiRh5Zn4", "space_group": "P4/mmm", "property": "Bader charges", "method": {"name": "r²SCAN, with Bader's analysis of the density", "program": "our DFT code", "known_error": "In our tests on over 100 crystals, our DFT code's and VASP's mean charges of an element differed by 0.01 e in the median, and by about 0.3 e at most, in perchlorates, where our DFT code's match a calculation with all the electrons."}, "notes": ["Sites are numbered by element in the order of the structure's list, and are given only where an element's atoms differ by 0.05 e or more.", "A Bader charge is not an oxidation state: in a salt it's usually smaller, and in an alloy it also counts how the atoms share the space.", "Our own script averages the atoms' charges, and gives any maximum of the density on a bond between two like atoms of a non-metal or metalloid to those atoms.", "Electrons between the atoms, as in an electride, count as an atom's unless the density has a maximum there."], "structure": {"cell": {"a": 3.031, "c": 14.773}, "sites": [["Ti", "1a", 0, 0, 0], ["Rh", "1d", 0.5, 0.5, 0.5], ["Rh", "2h", 0.5, 0.5, 0.1001], ["Rh", "2h", 0.5, 0.5, 0.3004], ["Zn", "2g", 0, 0, 0.2054], ["Zn", "2g", 0, 0, 0.4013]], "relaxed_in": "r²SCAN", "starting_structure": "a calculated one from the Alexandria database"}, "values": {"mean_charges_e": {"Ti": 1.54, "Rh": -0.66, "Zn": 0.44}, "charges_of_unlike_sites_e": {"Rh1": -0.48, "Rh2": -0.92, "Rh3": -0.49}, "mean_basin_volumes_Å3": {"Ti": 8.8, "Rh": 16.8, "Zn": 10.7}}, "ground_state": {"method": "r²SCAN", "program": "our DFT code", "energy_above_hull_meV_per_atom": 38, "magnetic_order": "none"}, "run_times": {"this_property": ["Our DFT code, r²SCAN single point with Bader charges (10 atoms, 676 k-points): 33 s on 4 vCPUs (AMD EPYC)."]}}